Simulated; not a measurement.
{"formula": "Cs4KLiFe2F12", "space_group": "R-3m", "property": "vacancy", "of": {"defect": "K vacancy", "charge": 0}, "method": {"name": "r²SCAN+U (U = 2.5 eV on Fe) supercell, relaxed in a fixed cell", "program": "dft", "known_error": ""}, "notes": ["It is in an antiferromagnetic supercell of 60 atoms that repeats every 10.9 Å.", "In the compound the chemical potential of K is at most its element's, and wherever it is lower, the vacancy costs less by as much.", "Only the neutral defect was calculated, though in a crystal with a gap a charged one may cost less.", "The remaining notes are on the crystal's structure and ground state.", "In our tests on five chlorides and bromides, the gap in r²SCAN with a U was up to 1.5 eV too narrow. We have tested no fluoride, whose gap may be several eV too narrow.", "r²SCAN+U can choose the wrong magnetic order, or give one to a crystal that really has none."], "caution": "The crystal's structure or ground state is in some doubt; see the notes after the results.", "values": {"formation_energy_with_its_atom_put_in_its_element_eV": 6.13, "element_as": "bcc K (space group Im-3m)", "change_of_net_moment_muB": null}, "structure": {"cell": {"a": 6.344, "c": 30.877}, "sites": [["Cs", "6c", 0, 0, 0.1333], ["Cs", "6c", 0, 0, 0.2855], ["K", "3a", 0, 0, 0], ["Li", "3b", 0, 0, 0.5], ["Fe", "6c", 0, 0, 0.4159], ["F", "18h", 0.1384, 0.8616, 0.4565], ["F", "18h", 0.1457, 0.8543, 0.6184]], "relaxed_in": "r²SCAN+U (U = 2.5 eV on Fe)", "starting_structure": "a calculated one from the Materials Project"}, "ground_state": {"method": "r²SCAN+U", "program": "dft", "energy_above_hull_meV_per_atom": 0, "magnetic_order": "antiferromagnetic", "kind_of_order_is_decided_in_this_method": false}, "notes_on_the_results": {"notes": ["Relaxing moves the nearest atoms: 6 F by 0.08 Å outwards.", "It has no net moment in this cell, where both spins share an odd number of electrons equally, though a lone vacancy would have at least one unpaired. The crystal's gap in r²SCAN+U is 4.02 eV, and the vacancy leaves 1.0 empty states about 0.2 eV above the valence band. Further empty levels lie down to about 0.1 eV under the conduction band, and its filled levels lie up to about 0.2 eV above the valence band.", "If K's charge in the crystal is +1, as was assumed, its vacancy leaves one hole. A U can hold it on single atoms, so relaxations were started with it on chosen atoms, and with none chosen. In the lowest, no single atom with a U takes up much of it. Every start ended in that state. No start put a hole on an anion. Other placements may be lower.", "A learned potential (PET-OMat) gave DFT its first guess, and found no other low minimum by pushing the atoms around this vacancy.", "The remaining notes are on the crystal's structure and ground state.", "The magnetic order is undecided, since the lowest states are too close to rank with confidence.", "The gap depends on the order: in r²SCAN+U and on the same k-points, another state, with a net moment of 10.0 μB per formula unit, has a gap that is 0.08 eV narrower."]}, "run_times": {"this_property": ["The learned potential PET-OMat, relaxations of a supercell with a vacancy (59 atoms, 1 defect position): 50 s on 16 vCPUs (AMD EPYC).", "r²SCAN+U relaxation in a fixed cell, 3 runs (6 k-points, spin-polarised): from 46 s (59 atoms, 4 steps) to 82 s (59 atoms, 7 steps) on 16 vCPUs (AMD EPYC), summing to 2.9 min.", "r²SCAN+U single point, 2 runs (20 atoms, spin-polarised): 28 s (18 k-points) and 54 s (60 k-points) on 4 vCPUs (AMD EPYC).", "r²SCAN+U single point (59 atoms, 20 k-points, spin-polarised): 79 s on 16 vCPUs (AMD EPYC).", "Together these used 87 vCPU-minutes.", "Its runs, timed or not, include those on the perfect crystal, but not any shared ones behind its element's energy."]}}